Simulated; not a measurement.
{"formula": "Ba8Ag2Al", "space_group": "Cm", "property": "relaxed structure and formation energy", "method": {"name": "r²SCAN", "program": "dft", "known_error": "On alloys and other crystals with few anions or none in our tests, it missed measured formation enthalpies by 0.05 eV per atom and volumes by 1.5% on average. Its competing phases and elements may have used any of our builds. Put on one zero, their energies agreed within 0.13 meV per atom in nine of ten, but about one magnetic run in fifty ended in another state."}, "notes": ["The hull is built from a list of measured and predicted phases of these elements, in the same method. Most of those were relaxed by a learned potential and then loosely by DFT, which in a few left the potential's cell as it was.", "In our tests the cohesive energies of 22 transition metals missed by 0.4 eV per atom on average, and a compound carries its elements' errors in proportion.", "The states at the Fermi level are averaged over about 0.1 eV.", "A label such as Ba1 counts that element's sites, in the structure's order.", "The formation energy is relative to bcc Ba, fcc Ag and fcc Al.", "Our list of phases has no other structure of this formula, so none was compared.", "r²SCAN can give a metal moments that are too large, or that the real one lacks, and can choose the wrong order."], "caution": "Some of these results are doubtful; see the notes after them.", "values": {"formation_energy_eV_per_atom": -0.061, "energy_above_hull_meV_per_atom": 84, "cohesive_energy_eV_per_atom": 2.39, "band_gap_eV": 0.0, "states_at_fermi_level_per_eV_per_atom": 0.9, "unenhanced_sommerfeld_coefficient_mJ_per_K2_per_mol_of_atoms": 2.13, "density_g_per_cm3": 4.02, "volume_Å3_per_atom": 50.39, "magnetic_order": "ferromagnetic", "kind_of_order_is_decided_in_this_method": false, "net_moment_μB_per_formula_unit": 0.52, "dimensions_of_bonding": 3, "is_polar": true, "nearest_neighbours_Å": {"Ba–Ag": 3.36, "Ba–Al": 3.45}, "neighbours": {"Ba1": "1 Al at 3.59 Å, 2 Ag at 3.66 Å and 10 Ba at 4.27 to 4.88 Å", "Ba2": "2 Ag at 3.54 Å (99° apart), 1 Al at 4.01 Å and 6 Ba (2 at 4.46, 2 at 4.57 and 2 at 4.59 Å)", "Ba3": "1 Al at 3.55 Å, 2 Ag at 4.01 and 4.43 Å and 5 Ba at 4.18 to 4.46 Å", "Ba4": "2 Ag at 3.36 and 3.38 Å, 1 Al at 3.57 Å and 6 Ba at 3.91 to 4.33 Å", "Ba5": "2 Ag at 3.43 and 3.45 Å, 1 Al at 3.45 Å and 9 Ba at 4.04 to 4.69 Å", "Ag": "8 Ba at 3.36 to 4.43 Å", "Al": "8 Ba at 3.45 to 4.01 Å"}, "lowest_mixture_of_other_formulas": [{"formula": "Ba", "share_of_atoms": 0.473}, {"formula": "BaAg", "space_group": "Pnma", "share_of_atoms": 0.364, "formation_energy_eV_per_atom": -0.267, "structure_is_from": "the Materials Project"}, {"formula": "Ba4Al5", "space_group": "P6_3/mmc", "share_of_atoms": 0.164, "formation_energy_eV_per_atom": -0.292, "structure_is_from": "the Materials Project"}], "energy_above_that_mixture_meV_per_atom": 84}, "structure": {"cell": {"a": 10.134, "b": 14.842, "c": 7.73, "beta": 107.57}, "sites": [["Ba", "2a", 0, 0, 0], ["Ba", "2a", 0.2978, 0, 0.6074], ["Ba", "4b", 0.1339, 0.2947, 0.7797], ["Ba", "4b", 0.35, 0.3684, 0.3948], ["Ba", "4b", 0.4318, 0.1403, 0.1618], ["Ag", "4b", 0.1523, 0.1819, 0.3166], ["Al", "2a", 0.6503, 0, 0.0201]], "relaxed_in": "r²SCAN", "before_relaxation": {"source": "a calculated one from the Alexandria database", "space_group": "Cm", "cell": {"a": 10.283, "b": 15.259, "c": 7.333, "beta": 108.13}, "sites": [["Ba", "2a", 0, 0, 0], ["Ba", "2a", 0.2959, 0, 0.624], ["Ba", "4b", 0.1397, 0.2885, 0.8047], ["Ba", "4b", 0.3542, 0.3696, 0.402], ["Ba", "4b", 0.4397, 0.134, 0.1893], ["Ag", "4b", 0.1496, 0.1859, 0.3085], ["Al", "2a", 0.6502, 0, 0.0127]]}}, "notes_on_the_results": {"notes": ["DFT reaches this structure both by itself and after a learned potential has taken the relaxation's first steps. No distortion of lower symmetry was looked for, except any that an order of spins or orbitals brings, so the crystal may be unstable against one.", "The magnetic order is undecided, since no order with opposed spins was tried."]}, "run_times": {"relaxation_and_ground_state": ["The learned potential PET-MAD, first guess at the structure, which DFT may not use (11 atoms): 15 s on 4 vCPUs (Intel Xeon).", "r²SCAN single point, 3 runs (11 atoms): from 36 s (80 k-points, light settings) to 3.6 min (24 k-points, spin-polarised) on 4 vCPUs (Intel Xeon), summing to 6.7 min.", "r²SCAN single point, 2 runs (11 atoms, 80 k-points, spin-polarised, light settings): 31 to 33 s each on 16 vCPUs (AMD EPYC).", "r²SCAN relaxation, 6 runs (11 atoms): from 28 s (160 k-points, 2 steps) to 3.5 min (80 k-points, spin-polarised, 5 steps) on 16 vCPUs, summing to 11 min.", "r²SCAN single point with band energies (11 atoms, 160 k-points, bands at 154 k-points, spin-polarised): 4.7 min on 16 vCPUs (Intel Xeon).", "Together these used 4.8 vCPU-hours."]}}